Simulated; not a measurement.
{"material": "amorphous SiO₂/largely crystalline HfO₂ with an oxide layer of 50% Ag and 50% Dy", "family": "dipole layers between amorphous silica and largely crystalline hafnia", "design": {"dopant": "Ag", "codopant": "Dy", "share": 50}, "added_cations_1e14_per_cm2": {"Ag": 3.63, "Dy": 3.63}, "method": "Learned potentials made this structure. NEP89 quenched the two films, and PET-MAD relaxed them, and then, with every mass set to 25 u, melted the middle of the stack at 5000 K, held it at 3200 K for 4.5 ps, cooled it to 1400 K in 9 ps and then to 100 K, and relaxed it. r²SCAN in our DFT code at 500 eV (PAW, Γ point, dipole correction) then relaxed it for up to 12 steps, towards 0.12 eV/Å. Atoms tagged 0 stayed where the potentials put them, and those tagged 2 moved as one body. The undoped stacks' and crystalline oxides' values were calculated beforehand in our DFT code, with the same PAW files. A threshold shift is the vacuum step of a blank, which is the same stack with a layer of HfO₂, less this stack's. The learned potential is poor for open 4f shells, so it melted Y in place of Dy, and only the DFT relaxation tells the two apart. There Dy is trivalent, with its 4f electrons held in the core, so their levels are left out of the gap.", "check_against_measurements": "This method missed its check: for six elements, differences between mean shifts were 0.32 V off, where 0.25 was allowed and predicting no change gives 0.44. That supports a large change's direction, and not its size. The other quantities are unchecked. No measured shift was compared for Ag. Measured with Dy alone, in other stacks: about −0.25 V from a 1 nm cap, of which an unknown share reached the interface (Van Elshocht et al., Journal of Vacuum Science and Technology B 27, 209, 2009).", "limits": "There is no silicon channel, gate metal or fixed charge, and the layer was put at the interface by hand. The potentials have no explicit long-range electrostatics. PET-MAD's energies favour large dipoles more than r²SCAN's do, so it probably exaggerates differences between layers. The slab's free faces can set its gap. The melt's height is fixed by an assumed volume for each oxide, which the added thickness mostly repeats.", "note": "This is one small glass. Its step scatters from glass to glass by 0.6 to 1.2 V, depending on the layer, so only the mean of many is a prediction. A state's shares are as our DFT code divides it among the atoms, and another division would give other shares.", "caution": "Some of these results are doubtful; see the notes after them.", "zero_of_the_shifts": "The blank only adds HfO₂ to HfO₂, which should shift nothing, yet its vacuum step lies 0.26 ± 0.05 V from that of the stack with no layer, for an unknown cause. So the zero of these shifts is unsure by about that much, and those from the blank were mostly more negative than the measured ones.", "threshold_shift_of_all_cells_V": {"mean": -0.834, "standard_error": 0.084, "cells": 120, "mean_from_the_stack_with_no_layer": -0.566}, "r2SCAN": {"vacuum_step_hafnia_less_silica_eV": -1.991, "slab_gap_eV": 2.844, "highest_filled_state_shares": {"Si": 0.0, "O": 0.44, "Hf": 0.03, "Ag": 0.52, "Dy": 0.01}, "lowest_empty_state_shares": {"Si": 0.0, "O": 0.42, "Hf": 0.52, "Ag": 0.05, "Dy": 0.0}, "threshold_shift_V": 0.448, "largest_force_left_eV_per_angstrom": 0.116, "dopants": {"Ag": {"effective_coordination_number": 3.48, "oxygen_bond_angstrom": 2.266, "share_of_its_oxygens_on_Si": 0.23, "share_of_its_oxygens_on_Hf": 0.85}, "Dy": {"effective_coordination_number": 5.12, "oxygen_bond_angstrom": 2.217, "share_of_its_oxygens_on_Si": 0.43, "share_of_its_oxygens_on_Hf": 0.67}}, "Si_O_Si_bridges": 43, "oxygens_on_one_Si": 10, "O_O_bonds": 0}, "structure_from_the_learned_potentials": {"cell_angstrom": [10.5, 10.5, 29.0], "elements": "Si O Si Si Si O O O O Si O O Si O O O O O Si O O Si O O Si Si O Si O Si O O O O Si O O Si O Si O O O Si Si O Si Si Si O Si O O O Si O O O O O O O O Si O O O O O Si O O Hf O Hf O O O O O O Hf O O O Hf Hf O Hf O O Hf Hf Hf O O Hf O Hf O O Hf Hf Hf O Hf O O O Hf O O Hf Hf Hf O O O O O O Hf O O Hf O O O O O O O O O O Hf O O Hf Hf O O O O O Ag Ag O Dy Ag O Dy Ag O O Dy O O O Dy", "tags": "0000100111000100000111001101100111011011100001101100001110011011110010002212121222122121222221112111211221222211221221211221112222211111121111111111111111111111", "positions_angstrom": [[8.664, 9.329, 6.455], [10.185, 8.838, 6.394], [7.684, 6.596, 6.308], [7.259, 2.282, 8.734], [8.848, 8.821, 11.204], [2.057, 10.131, 6.376], [5.978, 1.662, 7.94], [4.7, 7.179, 12.3], [4.694, 9.497, 10.412], [2.8, 2.379, 9.307], [9.453, 3.037, 5.462], [3.985, 9.291, 7.852], [4.941, 5.082, 6.482], [9.898, 9.223, 10.061], [10.035, 4.465, 7.71], [1.264, 8.725, 8.44], [8.048, 9.364, 7.975], [1.68, 3.224, 8.508], [7.469, 8.053, 8.775], [2.249, 0.973, 15.857], [3.642, 7.252, 9.71], [2.536, 1.461, 14.306], [6.226, 5.941, 5.965], [8.746, 0.332, 5.845], [5.278, 4.342, 9.376], [4.038, 6.429, 11.042], [8.416, 2.32, 7.619], [8.614, 1.255, 11.412], [4.164, 3.198, 9.529], [5.539, 1.998, 6.395], [4.389, 0.881, 6.124], [0.376, 5.814, 12.638], [1.191, 7.511, 10.793], [7.797, 1.513, 10.037], [3.386, 0.126, 7.166], [2.261, 2.054, 10.792], [0.504, 5.02, 10.136], [2.026, 5.938, 6.329], [8.307, 10.199, 11.818], [6.695, 2.093, 13.414], [6.772, 3.746, 9.259], [6.88, 1.986, 5.472], [7.811, 8.13, 5.707], [4.512, 8.522, 9.153], [0.859, 4.606, 8.624], [10.206, 1.422, 11.136], [1.228, 1.069, 11.534], [1.22, 8.806, 6.818], [1.18, 5.972, 11.252], [5.223, 5.319, 10.689], [9.922, 4.499, 6.082], [8.8, 5.603, 5.686], [1.813, 5.718, 7.93], [5.887, 7.891, 8.634], [9.577, 6.61, 13.282], [2.73, 5.566, 11.496], [6.821, 2.097, 15.043], [4.932, 5.23, 8.085], [3.539, 5.602, 5.863], [1.634, 10.068, 10.962], [1.398, 1.314, 13.14], [0.9, 5.006, 5.565], [8.196, 2.154, 12.672], [0.964, 8.897, 10.016], [7.738, 7.987, 10.374], [8.205, 5.837, 13.234], [4.967, 3.49, 6.171], [1.839, 7.519, 6.076], [3.222, 2.908, 14.461], [8.409, 1.913, 6.048], [7.998, 6.759, 7.923], [3.024, 1.074, 8.409], [6.102, 5.048, 22.013], [7.214, 3.298, 21.722], [4.676, 0.006, 19.346], [9.935, 10.296, 21.525], [8.284, 3.14, 18.128], [7.544, 1.549, 23.536], [9.438, 7.997, 12.431], [4.736, 1.546, 23.488], [9.934, 3.291, 21.52], [3.438, 10.296, 23.111], [8.094, 5.87, 16.686], [1.966, 10.295, 21.719], [7.216, 10.301, 21.723], [1.71, 8.506, 17.839], [0.85, 1.546, 22.002], [5.924, 4.929, 19.895], [0.852, 8.546, 22.004], [2.294, 8.547, 23.534], [2.293, 1.548, 23.528], [8.69, 3.296, 23.109], [0.852, 5.044, 22.003], [9.822, 3.435, 19.345], [0.445, 6.743, 17.638], [5.441, 8.583, 19.796], [6.103, 8.55, 22.011], [0.405, 10.101, 17.737], [9.942, 6.769, 19.486], [8.63, 5.246, 19.477], [4.686, 10.299, 21.528], [4.618, 6.64, 19.442], [2.034, 5.021, 18.082], [8.689, 10.298, 23.111], [7.546, 5.047, 23.538], [4.203, 3.924, 15.865], [9.988, 1.547, 23.481], [4.736, 5.047, 23.487], [1.964, 6.796, 21.72], [6.1, 1.549, 22.012], [5.689, 3.476, 17.519], [0.642, 3.49, 17.866], [3.438, 6.795, 23.112], [3.436, 3.296, 23.111], [9.69, 10.135, 19.306], [9.933, 6.795, 21.521], [4.736, 8.546, 23.484], [3.323, 1.547, 19.603], [2.293, 5.046, 23.533], [3.407, 4.886, 19.578], [5.882, 1.603, 19.808], [8.692, 6.796, 23.112], [7.546, 8.552, 23.538], [8.103, 0.316, 18.547], [4.523, 3.194, 19.341], [2.879, 7.053, 18.584], [4.685, 6.796, 21.528], [9.988, 5.044, 23.478], [4.685, 3.296, 21.529], [1.965, 3.298, 21.716], [9.988, 8.541, 23.48], [5.072, 8.923, 14.738], [0.646, 8.491, 19.879], [3.203, 3.248, 17.67], [0.186, 1.525, 19.73], [3.851, 9.937, 15.893], [0.677, 5.08, 19.856], [7.214, 6.8, 21.728], [7.134, 4.903, 18.11], [9.167, 7.434, 16.468], [5.876, 3.328, 12.835], [3.088, 9.9, 18.186], [5.351, 5.193, 14.975], [5.723, 6.392, 17.85], [2.435, 8.529, 15.998], [6.694, 8.872, 17.706], [7.431, 9.957, 14.279], [5.204, 0.335, 17.289], [7.049, 1.597, 17.141], [1.954, 6.615, 14.702], [2.846, 5.315, 16.267], [1.774, 1.493, 17.99], [5.396, 7.243, 15.903], [6.113, 0.648, 12.942], [8.115, 8.918, 15.932], [4.79, 9.534, 12.552], [10.12, 7.012, 14.758], [3.562, 0.246, 13.961], [8.879, 8.172, 18.576], [6.158, 5.378, 13.005]]}, "structure_after_r2SCAN": {"cell_angstrom": [10.5, 10.5, 29.0], "elements": "Si O Si Si Si O O O O Si O O Si O O O O O Si O O Si O O Si Si O Si O Si O O O O Si O O Si O Si O O O Si Si O Si Si Si O Si O O O Si O O O O O O O O Si O O O O O Si O O Hf O Hf O O O O O O Hf O O O Hf Hf O Hf O O Hf Hf Hf O O Hf O Hf O O Hf Hf Hf O Hf O O O Hf O O Hf Hf Hf O O O O O O Hf O O Hf O O O O O O O O O O Hf O O Hf Hf O O O O O Ag Ag O Dy Ag O Dy Ag O O Dy O O O Dy", "tags": "0000100111000100000111001101100111011011100001101100001110011011110010002212121222122121222221112111211221222211221221211221112222211111121111111111111111111111", "positions_angstrom": [[8.664, 9.329, 6.455], [10.185, 8.838, 6.394], [7.684, 6.596, 6.308], [7.259, 2.282, 8.734], [8.82, 8.751, 11.215], [2.057, 10.131, 6.376], [5.978, 1.662, 7.94], [4.636, 7.144, 12.279], [4.65, 9.494, 10.403], [2.796, 2.374, 9.306], [9.453, 3.037, 5.462], [3.985, 9.291, 7.852], [4.941, 5.082, 6.482], [9.864, 9.093, 10.048], [10.035, 4.465, 7.71], [1.264, 8.725, 8.44], [8.048, 9.364, 7.975], [1.68, 3.224, 8.508], [7.469, 8.053, 8.775], [1.87, 0.754, 15.716], [3.637, 7.236, 9.678], [2.273, 1.305, 14.223], [6.226, 5.941, 5.965], [8.746, 0.332, 5.845], [5.277, 4.326, 9.364], [4.005, 6.402, 11.005], [8.416, 2.32, 7.619], [8.58, 1.205, 11.364], [4.163, 3.185, 9.528], [5.539, 1.998, 6.395], [4.389, 0.881, 6.124], [0.324, 5.741, 12.611], [1.218, 7.5, 10.829], [7.71, 1.449, 10.024], [3.386, 0.126, 7.166], [2.226, 2.041, 10.78], [0.461, 5.029, 10.118], [2.026, 5.938, 6.329], [8.36, 10.155, 11.824], [6.631, 1.986, 13.329], [6.779, 3.748, 9.251], [6.88, 1.986, 5.472], [7.811, 8.13, 5.707], [4.512, 8.522, 9.153], [0.859, 4.606, 8.624], [10.138, 1.43, 10.964], [1.133, 1.059, 11.435], [1.22, 8.806, 6.818], [1.155, 5.948, 11.242], [5.197, 5.297, 10.679], [9.922, 4.499, 6.082], [8.8, 5.603, 5.686], [1.813, 5.718, 7.93], [5.887, 7.891, 8.634], [9.463, 6.471, 13.231], [2.703, 5.518, 11.456], [6.735, 1.946, 14.953], [4.932, 5.23, 8.085], [3.539, 5.602, 5.863], [1.575, 10.061, 10.913], [1.158, 1.252, 13.048], [0.9, 5.006, 5.565], [8.154, 2.072, 12.641], [0.942, 8.855, 10.006], [7.682, 7.971, 10.38], [8.098, 5.689, 13.103], [4.967, 3.49, 6.171], [1.839, 7.519, 6.076], [2.999, 2.721, 14.408], [8.409, 1.913, 6.048], [7.998, 6.759, 7.923], [3.024, 1.074, 8.409], [5.589, 4.716, 21.867], [6.7, 2.966, 21.577], [4.193, -0.313, 19.201], [9.422, 9.963, 21.379], [7.802, 2.808, 18.042], [7.031, 1.217, 23.391], [9.372, 7.892, 12.434], [4.222, 1.213, 23.343], [9.421, 2.959, 21.375], [2.924, 9.963, 22.966], [7.634, 5.488, 16.517], [1.452, 9.962, 21.574], [6.702, 9.968, 21.577], [1.259, 8.184, 17.623], [0.337, 1.213, 21.856], [5.449, 4.607, 19.751], [0.339, 8.213, 21.859], [1.78, 8.214, 23.388], [1.779, 1.216, 23.382], [8.176, 2.963, 22.964], [0.338, 4.712, 21.857], [9.355, 3.12, 19.206], [-0.0, 6.402, 17.515], [4.977, 8.248, 19.653], [5.589, 8.217, 21.865], [-0.024, 9.795, 17.585], [9.485, 6.45, 19.344], [8.162, 4.941, 19.328], [4.173, 9.966, 21.383], [4.137, 6.321, 19.284], [1.559, 4.726, 17.95], [8.176, 9.965, 22.966], [7.033, 4.714, 23.393], [3.841, 3.803, 15.815], [9.474, 1.214, 23.335], [4.223, 4.715, 23.342], [1.451, 6.463, 21.575], [5.586, 1.216, 21.866], [5.244, 3.137, 17.378], [0.168, 3.182, 17.732], [2.925, 6.462, 22.967], [2.922, 2.963, 22.966], [9.254, 9.812, 19.145], [9.419, 6.462, 21.375], [4.222, 8.213, 23.338], [2.843, 1.23, 19.451], [1.78, 4.713, 23.388], [2.927, 4.581, 19.456], [5.396, 1.278, 19.678], [8.178, 6.464, 22.967], [7.032, 8.22, 23.392], [7.669, -0.023, 18.366], [4.041, 2.882, 19.198], [2.396, 6.772, 18.481], [4.171, 6.464, 21.382], [9.474, 4.711, 23.332], [4.171, 2.963, 21.383], [1.452, 2.965, 21.57], [9.474, 8.208, 23.335], [4.719, 8.74, 14.686], [0.15, 8.176, 19.741], [2.739, 2.978, 17.536], [-0.285, 1.202, 19.581], [3.434, 9.694, 15.788], [0.2, 4.76, 19.726], [6.701, 6.467, 21.582], [6.678, 4.573, 17.969], [8.72, 7.053, 16.329], [5.828, 3.215, 12.715], [2.636, 9.574, 18.026], [5.018, 4.994, 14.857], [5.15, 5.946, 17.644], [2.012, 8.273, 15.818], [6.256, 8.616, 17.593], [7.222, 9.786, 14.224], [4.747, 0.091, 17.179], [6.608, 1.306, 16.99], [1.904, 6.443, 14.418], [2.415, 5.118, 16.181], [1.321, 1.2, 17.835], [4.918, 7.043, 15.825], [6.048, 0.532, 12.866], [7.675, 8.514, 15.747], [4.648, 9.472, 12.526], [9.899, 6.778, 14.753], [3.311, 0.107, 13.87], [8.428, 7.832, 18.394], [6.022, 5.266, 12.985]]}, "notes_on_the_results": {"known_limit": "Where our DFT code holds a lanthanide's 4f shell in the core, it uses pslibrary's PAW files with an added f projector. That projector was set by agreement with VASP, so a repeat in VASP isn't wholly independent. "}, "run_times": ["melt and quench of 2 cells with the learned potential PET-MAD, 64 runs (160 atoms): 2,062 to 4,887 s each on 4 vCPUs (AMD EPYC, Intel Xeon).", "r²SCAN relaxation in our DFT code, 120 runs (160 atoms): 135 to 909 s each on 16 vCPUs (AMD EPYC, Intel Xeon).", "HSE06 single point in our DFT code, 3 runs (160 atoms): 547 to 818 s each on 16 vCPUs (AMD EPYC)."]}